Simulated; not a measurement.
{"formula": "Mg6PdSn2", "space_group": "P-62m", "property": "orbital make-up of the electronic states", "method": {"name": "r²SCAN, with Löwdin's projections of the states", "program": "our DFT code", "known_error": "In our tests on 61 crystals, our DFT code and VASP agreed within 0.05 eV on a centre and 1 point on a share nine times in ten, but another choice of orbitals often changes a share by 10 to 60% of itself, and typically moves a centre by 0.1 eV, or by 0.3 for an early metal's d and 0.7 for a metal's p."}, "notes": ["Our DFT code projects the states on free atoms' orbitals, made orthogonal by Löwdin's method, and our own script averages over energy, so counts and shares are approximate.", "A shell's centre is the mean energy of the middle 80% of its filled states, over all its element's atoms, and its marks are the means around their 10% and 90% points. Its count includes its share of the bonds, so a formally empty shell has one too.", "Energies are from the Fermi level, and states are counted down to −12 eV, or −17 for Sn 5s and Sn 5p. A shell may have gaps between its marks, so its centre is a mean and needn't be a level. Weight in a distant band can pull a mark far out, and the centre too.", "Densities of states are of both spins, and are converged to about 5%, except beside narrow peaks and in dips. Those at the Fermi level are averaged over about 0.1 eV, so beside a steep edge they take in its tail.", "These states are calculated without spin–orbit coupling, which would split Sn 5p."], "caution": "Some of these results are doubtful; see the notes after them.", "values": {"filled_shells": {"Pd 4d": {"electrons_per_atom": 9.7, "centre_eV": -3.38, "lower_mark_eV": -4.1, "upper_mark_eV": -2.6}, "Sn 5s": {"electrons_per_atom": 1.8, "centre_eV": -7.38, "lower_mark_eV": -9.2, "upper_mark_eV": -2.9}, "Sn 5p": {"electrons_per_atom": 4.0, "centre_eV": -2.6, "lower_mark_eV": -5.2, "upper_mark_eV": -0.6}}, "states_at_the_fermi_level_per_eV_per_atom": 0.34, "mean_states_per_eV_per_atom_in_ranges_from_the_fermi_level": {"−1.5 to 0 eV": 0.38, "−0.3 to 0 eV": 0.33, "0 to 0.3 eV": 0.33, "0 to 1.5 eV": 0.28}, "shares_at_the_fermi_level_percent": {"Sn 5p": 40, "Pd 4d": 2, "Sn 5s": 2, "the rest": 56}, "states_at_the_fermi_level_per_eV_per_atom_of_its_element": {"Pd 4d": 0.06, "Sn 5s": 0.029, "Sn 5p": 0.62}}, "structure": {"cell": {"a": 7.951, "c": 3.505}, "sites": [["Mg", "3f", 0.3644, 0, 0], ["Mg", "3g", 0.7468, 0, 0.5], ["Pd", "1a", 0, 0, 0], ["Sn", "2d", "1/3", "2/3", 0.5]], "relaxed_in": "r²SCAN", "starting_structure": "a calculated one from the Open Quantum Materials Database"}, "ground_state": {"method": "r²SCAN", "program": "our DFT code", "energy_above_hull_meV_per_atom": 43, "magnetic_order": "none"}, "notes_on_the_results": {"notes": ["Within 1.5 eV of the Fermi level the density of states, per eV and atom and averaged over about 0.1 eV, is highest (0.48) at −0.55 eV. Within 1.5 eV of the Fermi level it is lowest (0.17) at +0.50 eV.", "The rest of the states lies in shells that aren't named, such as most elements' outer s, or in no orbital, as between the atoms. At the Fermi level it is so large that the named shells are a poor description. Most metals' empty p shells aren't projected on, so their neighbours' counts and shares take in part of that weight."]}, "run_times": {"this_property": ["Our DFT code, r²SCAN single point with density of states (9 atoms, 250 k-points, 1,900-point k-mesh for the density of states): 21 s on 16 vCPUs (AMD EPYC)."]}}